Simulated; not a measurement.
{"formula": "Mn3Si", "space_group": "Fm-3m", "property": "relaxed structure and ground state", "method": {"name": "B3LYP", "program": "dft", "in_general": "The crystal is relaxed with density functional theory in a plane-wave PAW code, using B3LYP, a hybrid functional that was fitted to molecules, with a fifth of exact exchange, with spin. DFT starts from a learned potential's guess (PET-MAD or PET-OMat) where that lies near the starting structure, and from the starting structure too where the guess goes far. A few collinear magnetic orders are tried wherever a moment survives, and the relaxation keeps the starting symmetry unless such an order lowers it. All this is at 0 K, for perfectly ordered crystals, without zero-point energy, spin–orbit coupling, a Hubbard U or long-range dispersion forces. Here r²SCAN relaxes each crystal first and searches its magnetic orders. B3LYP then relaxes it again on a coarser k-mesh, and its energy is corrected to the usual mesh by the change that r²SCAN shows between the two. In HSE06, where we tested it, that leaves an error of about 2 meV per atom in an insulator, and up to 20 in a metal. Where both functionals give a crystal no moments and a gap of over 0.15 eV, and r²SCAN shows that the coarser mesh displaces its structure, that is corrected in the same way."}, "notes": ["B3LYP began from r²SCAN's result, and ran on a coarser k-mesh. Its energy is corrected to the usual mesh by the change that r²SCAN shows between the two, which in a metal leaves it uncertain by 5 to 20 meV per atom."], "caution": "Some of these results are doubtful; see the notes after them.", "values": {"volume_Å3_per_atom": 14.72, "density_g_per_cm3": 5.44, "formation_energy_eV_per_atom": 0.023, "band_gap_eV": 0.0, "magnetic_order": "ferrimagnetic", "net_spin_moment_μB_per_formula_unit": 3.47, "largest_atomic_spin_moment_μB": 3.99}, "structure": {"cell": {"a": 6.176}, "sites": [["Mn", "4a", 0, 0, 0], ["Mn", "8c", 0.25, 0.25, 0.25], ["Si", "4b", 0.5, 0.5, 0.5]], "relaxed_in": "B3LYP", "starting_structure": "a measured one from the Crystallography Open Database", "before_relaxation": {"space_group": "Fm-3m", "cell": {"a": 5.722}, "sites": [["Mn", "4a", 0, 0, 0], ["Mn", "8c", 0.25, 0.25, 0.25], ["Si", "4b", 0.5, 0.5, 0.5]]}}, "measured": ["Measured at an unlisted temperature: a = 5.722 Å (Acta Chemica Scandinavica, 1960; COD 9015794). The relaxed volume is 25.7% larger."], "notes_on_the_results": {"notes": ["Relaxed Mn₃Si: space group Fm-3m, 4 atoms in the primitive cell, 14.72 Å³ per atom, 5.44 g/cm³", "Neighbours: Mn1 has 8 Mn at 2.67 Å and 6 Si at 3.09 Å. Mn2 has 4 Si at 2.67 Å and 10 Mn (4 at 2.67 and 6 at 3.09 Å). Si has 14 Mn (8 at 2.67 and 6 at 3.09 Å).", "Formation energy: 0.023 eV per atom, from antiferromagnetic δ-Mn (space group Im-3m, not its usual form) and Si (space group Fd-3m).", "Magnetism: ferrimagnetic, with a net moment of 3.47 μB per formula unit (μ₀M = 0.687 T). Spins are opposed in all of the Mn1–Mn2 pairs at 2.67 Å and in none of the Mn2–Mn2 pairs at 3.09 Å. The moments within atomic spheres, whose radii are about 0.4 of each atom's shortest bond and so grow with it, are Mn1 −3.99, Mn2 3.78, Si −0.10 μB. This order is the lowest that a search in r²SCAN found from 13 collinear starts. In r²SCAN itself, the best order with opposed spins lies 124 meV per Mn below parallel spins.", "The d or f electrons can settle in several states. Started with a U on them, they end 7 meV per atom lower than from the usual start, before B3LYP moves any atom, and that state is given. The U itself isn't in the result. In a metal so small a difference may come from the coarse k-mesh, so the other state may be the lower. In a magnetic alloy or element, B3LYP has several states of the d orbitals, and one of lower symmetry may lie below this one. In our tests in HSE06 one did in four of eight such metals, by 0.04 to 0.21 eV per atom.", "r²SCAN had relaxed the crystal to 11.24 Å³ per atom.", "Band gap (B3LYP): none, so it is a metal."], "on_the_method": {"caveats": ["The U itself isn't in the result. In a metal so small a difference may come from the coarse k-mesh, so the other state may be the lower. In a magnetic alloy or element, B3LYP has several states of the d orbitals, and one of lower symmetry may lie below this one. In our tests in HSE06 one did in four of eight such metals, by 0.04 to 0.21 eV per atom."]}}, "run_times": {"this_calculation": ["r²SCAN single point, 19 runs: from 3 s (4 atoms, 1,024 k-points, spin-polarised, light settings) to 43 s (8 atoms, 432 k-points, spin-polarised, light settings) on 4 vCPUs, summing to 4.7 min.", "r²SCAN relaxation, 4 runs (4 atoms, spin-polarised): from 7 s (1,024 k-points, 6 steps) to 19 s (1,024 k-points, 5 steps) on 4 vCPUs, summing to 56 s.", "r²SCAN relaxation, 6 runs (spin-polarised): from 4 s (4 atoms, 17×17×17 k-mesh, 2 steps) to 21 s (8 atoms, 500 k-points, 12 steps) on 16 vCPUs (AMD EPYC), summing to 51 s.", "r²SCAN single point, 2 runs (spin-polarised, light settings): 55 s (4 atoms, 9×9×9 k-mesh) and 97 s (8 atoms, 512 k-points) on 4 vCPUs.", "B3LYP single point, 4 runs (4 atoms, 8×8×8 k-mesh, spin-polarised): 42 to 73 s each on 16 vCPUs (AMD EPYC), summing to 4.0 min.", "B3LYP relaxation, 3 runs (4 atoms, spin-polarised): from 90 s (7×7×7 k-mesh, 4 steps) to 3.8 min (8×8×8 k-mesh, 6 steps) on 16 vCPUs (AMD EPYC), summing to 8.8 min.", "Together these used 4.2 vCPU-hours."]}}